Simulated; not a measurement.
{"formula": "YFe(AsO4)2", "space_group": "I-4m2", "property": "magnetic ground state among collinear orders", "method": {"name": "r²SCAN+U (U = 2.5 eV on Fe)", "program": "dft", "known_error": "On oxides and halides with a U in our tests, it told rightly whether a magnet has a net moment or is an antiferromagnet in 158 of 184, missed measured ordered moments by 0.3 μB on average, and gave an order to 10 of 11 that really have none. Its competing phases and elements may have used one too. Put on one zero, their energies agreed within 0.13 meV per atom in nine of ten, but about one magnetic run in fifty ended in another state."}, "notes": ["The moments are spins alone, and a site's is that within a sphere whose radius is about 0.4 of its atom's shortest bond.", "A label such as O1 counts that element's sites, in the structure's order.", "In our tests on oxides, the gap in r²SCAN with a U missed measured ones by 0.5 eV on average, and was about as often too wide as too narrow."], "caution": "Some of these results are doubtful; see the notes after them.", "structure": {"cell": {"a": 6.857, "c": 6.149}, "sites": [["Y", "2a", 0, 0, 0], ["Fe", "2c", 0, 0.5, 0.25], ["As", "2b", 0, 0, 0.5], ["As", "2d", 0, 0.5, 0.75], ["O", "8i", 0.1902, 0, 0.6765], ["O", "8i", 0.3214, 0, 0.0631]], "relaxed_in": "r²SCAN+U (U = 2.5 eV on Fe)", "starting_structure": "a calculated one from the Alexandria database"}, "values": {"magnetic_order": "antiferromagnetic", "kind_of_order_is_decided_in_this_method": true, "net_moment_μB_per_formula_unit": 0.0, "site_moments_μB": {"Fe": [4.17, -4.17], "O1": [0.04, -0.04], "O2": [0.06, -0.06]}, "list_of_orders": [{"order": "the ground state's order (spins opposed in half of the Fe–Fe pairs at 5.74 Å, none at 6.15 Å and all at 6.86 Å)", "energy_meV_per_magnetic_atom": -14.2}, {"order": "spins opposed in half of the Fe–Fe pairs at 5.74 Å, all at 6.15 Å and all at 6.86 Å", "energy_meV_per_magnetic_atom": -13.9}, {"order": "spins opposed in half of the Fe–Fe pairs at 5.74 Å, all at 6.15 Å and half at 6.86 Å", "energy_meV_per_magnetic_atom": -6.5}, {"order": "parallel spins", "energy_meV_per_magnetic_atom": 0}, {"order": "spins opposed in all of the Fe–Fe pairs at 5.74 Å, none at 6.15 Å and none at 6.86 Å", "energy_meV_per_magnetic_atom": 1.0}]}, "ground_state": {"method": "r²SCAN+U", "program": "dft", "energy_above_hull_meV_per_atom": 95}, "notes_on_the_results": {"notes": ["By their coarse meshes of k-points, the list's energies can be several meV off.", "Spins are opposed in half of the Fe–Fe pairs at 5.74 Å and in none at 6.15 Å. The spins form alternating (110) layers, 4.8 Å apart.", "This is the lowest state found from six collinear starts. The list's distances and energies, per Fe, are from rougher runs with fewer k-points, on the structure relaxed from parallel spins. With the full k-points, and relaxed only where that promised a gain, this state lies 14.3 meV per Fe below parallel spins. Relaxing this order promised next to no gain, so its structure is the one to which the parallel start relaxed. The list leaves out the state without moments, which lies at +5454."]}}